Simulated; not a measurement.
{"formula": "Hf6Al7", "space_group": "R-3m", "property": "plasma frequency and Fermi velocity", "method": {"name": "r²SCAN", "program": "The DFT code and BoltzTraP2 26.3.1", "known_error": "In our tests on 28 metals, its plasma frequencies missed the measured ones by 13% in the median and were mostly too high, most of all in the magnets Fe and FeSn, at 1.7 and 2.6 times the measured."}, "notes": ["BoltzTraP2 interpolated the bands from 728 irreducible k-points. The sums over the Fermi surface are at 300 K, without spin–orbit coupling. The plasma frequency is Drude's, unscreened. All electrons are taken to have one mean free path λ, which isn't calculated. Correlations that make electrons heavier are left out."], "structure": {"cell": {"a": 5.301, "c": 29.099}, "sites": [["Hf", "6c", 0, 0, 0.1657], ["Hf", "6c", 0, 0, 0.3508], ["Hf", "6c", 0, 0, 0.4543], ["Al", "3a", 0, 0, 0], ["Al", "18h", 0.1643, 0.8357, 0.7424]], "relaxed_in": "r²SCAN", "starting_structure": "a calculated one from the Alexandria database"}, "values": {"plasma_frequency_eV": 2.32, "rms_fermi_velocity_1e5_m_per_s": 3.14, "resistivity_times_mean_free_path_1e-16_ohm_m2": 30.6, "lowest_plasma_frequency_eV": 2.21, "highest_plasma_frequency_eV": 2.54, "resistivity_times_mean_free_path_along_best_axis_1e-16_ohm_m2": 26.9, "resistivity_times_mean_free_path_along_worst_axis_1e-16_ohm_m2": 32.9}, "ground_state": {"method": "r²SCAN", "program": "dft", "energy_above_hull_meV_per_atom": 0, "magnetic_order": "none"}, "notes_on_the_results": {"notes": ["The plasma frequency is 2.21 eV in the ab plane and 2.54 along c, with a root mean square of 2.32. On their own k-mesh, these sums have 0.38 states per eV and atom at the Fermi level.", "The resistivity times λ is 32.9 × 10⁻¹⁶ Ω m² in the ab plane and 26.9 along c, with a harmonic mean of 30.6."]}, "run_times": {"this_property": ["r²SCAN single point with band energies, 7 runs (13 atoms, 242 k-points): from 8 s (bands at 48 k-points) to 46 s (bands at 728 k-points) on 16 vCPUs (AMD EPYC), summing to 3.0 min.", "BoltzTraP2, band interpolation and Boltzmann transport, 4 runs (13 atoms, 6 bands): from 3 s (48 irreducible k-points) to 6 s (728 irreducible k-points) on 4 vCPUs (Intel Xeon), summing to 16 s.", "Together these used 50 vCPU-minutes."]}}